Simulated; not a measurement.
{"formula": "PuTcF7", "space_group": "P2_1", "property": "relaxed structure and formation energy", "method": {"name": "r²SCAN+U (U = 1 eV on Pu)", "program": "dft", "known_error": "On 18 oxides and halides of Np and Pu in our tests, each left out of the fit of its elements' energies, it missed measured formation enthalpies by 0.04 eV per atom on average, but, partly against estimated enthalpies, it put some halides 0.05 to 0.27 too low."}, "notes": ["The hull is built from a list of measured and predicted phases of these elements, in the same method. Most of those were relaxed by a learned potential and then loosely by DFT, which in a few left the potential's cell as it was.", "The energies of the metals with a U, and of O₂, F₂ and Cl₂, each have a shift that is fitted to measured formation enthalpies.", "The density takes Tc's mass number as 98.", "The density takes Pu's mass number as 244.", "A label such as F1 counts that element's sites, in the structure's order.", "The formation energy is relative to Pu's fitted energy, hcp Tc and F₂'s fitted energy.", "Our list of phases has no other structure of this formula, so none was compared.", "The moments on plutonium are the spins alone, without the orbital moment, which opposes the spin and is usually as large or larger. The real moments on plutonium, and their order, may be quite different, or they may vanish. With five 5f electrons plutonium's real moment is about 1 μB at most, and with six it is zero, so a larger spin here doesn't mean a larger real moment.", "r²SCAN+U can choose the wrong magnetic order, or give one to a crystal that really has none."], "caution": "Some of these results are doubtful; see the notes after them.", "structure": {"cell": {"a": 6.112, "b": 5.662, "c": 8.336, "beta": 101.04}, "sites": [["Pu", "2a", 0.17, 0, 0.1851], ["Tc", "2a", 0.3015, 0.0101, 0.7194], ["F", "2a", 0.0686, 0.6737, 0.0243], ["F", "2a", 0.0395, 0.8153, 0.7132], ["F", "2a", 0.1196, 0.2923, 0.7152], ["F", "2a", 0.248, 1.004, 0.4838], ["F", "2a", 0.3625, 0.0218, 0.9579], ["F", "2a", 0.4414, 0.7098, 0.2838], ["F", "2a", 0.5032, 0.2358, 0.2678]], "relaxed_in": "r²SCAN+U (U = 1 eV on Pu)", "before_relaxation": {"source": "a guess, made by putting other elements into another crystal's structure, and relaxing or resizing it with learned potentials", "space_group": "P2_1", "cell": {"a": 6.093, "b": 5.736, "c": 8.246, "beta": 102.19}, "sites": [["Pu", "2a", 0.1623, 0, 0.193], ["Tc", "2a", 0.3086, 0.0061, 0.7254], ["F", "2a", 0.0505, 0.6867, 0.0233], ["F", "2a", 0.0622, 0.7821, 0.7074], ["F", "2a", 0.0964, 0.2663, 0.703], ["F", "2a", 0.2731, 0.9987, 0.4848], ["F", "2a", 0.358, 0.0138, 0.9664], ["F", "2a", 0.4511, 0.7331, 0.2646], ["F", "2a", 0.466, 0.258, 0.2567]]}}, "values": {"formation_energy_eV_per_atom": -3.238, "energy_above_hull_meV_per_atom": 0, "band_gap_eV": 1.09, "gap_is_direct": true, "least_direct_gap_eV": 1.09, "density_g_per_cm3": 5.57, "volume_Å3_per_atom": 15.73, "magnetic_order": "ferrimagnetic", "kind_of_order_is_decided_in_this_method": false, "net_moment_μB_per_formula_unit": 2.0, "dimensions_of_bonding": 3, "is_polar": true, "nearest_neighbours_Å": {"Tc–F": 1.93, "Pu–F": 2.27}, "neighbours": {"Pu": "8 F at 2.27 to 2.44 Å", "Tc": "6 F (1 at 1.93, 3 at 1.94 and 2 at 1.95 Å) [TcF₆ octahedron]", "F1": "2 Pu at 2.27 and 2.30 Å (149° apart)", "F2, F3, F4, F5, F6 and F7": "1 Tc at 1.93 to 1.95 Å and 1 Pu at 2.37 to 2.44 Å"}, "lowest_mixture_of_other_formulas": [{"formula": "TcF4", "space_group": "Fdd2", "share_of_atoms": 0.556, "formation_energy_eV_per_atom": -2.393, "structure_is_from": "our own calculations"}, {"formula": "PuF3", "space_group": "P6_3cm", "share_of_atoms": 0.444, "formation_energy_eV_per_atom": -4.229, "structure_is_by_analogy": true}], "energy_above_that_mixture_meV_per_atom": -29}, "notes_on_the_results": {"notes": ["DFT reaches this structure both by itself and after a learned potential has taken the relaxation's first steps. No distortion of lower symmetry was looked for, except any that an order of spins or orbitals brings, so the crystal may be unstable against one.", "Through its 8 F, Pu shares corners with 2 Pu and 6 Tc. Through its 6 F, Tc shares corners with 6 Pu.", "Technetium and plutonium have no stable isotopes, so this crystal is radioactive.", "The magnetic order is undecided, since the lowest states are too close to rank with confidence.", "Occupations of the f shells' natural orbitals, out of 1 for each spin, with U = 1 eV on Pu: Pu, majority 0.99 × 3, 0.98 × 2, 0.04, 0.03 and minority 0.03 × 2, 0.02 × 3, 0.01 × 2. These 5f orbitals are found without spin–orbit coupling, which would mix them, so the real states are combinations of them.", "The electrons with a U may settle in several states, and this is the lowest that a search found in this cell.", "The band gap is direct, at Γ. Both edges of the gap belong to the majority spin.", "Its bands and formation energy have no values with spin–orbit coupling, since the run with it ended with other moments than the run without, which may or may not be the coupling's doing. In r²SCAN+U their gaps are 0.62 eV with it and 1.09 eV without it, on their own k-mesh.", "The crystal has moments on Tc, which has no U, and in our tests on such compounds the gap in r²SCAN+U was typically a third of HSE06's."]}, "run_times": {"relaxation_and_ground_state": ["The learned potential PET-OMat, first guess at the structure, which DFT may not use (18 atoms): 9 s on 4 vCPUs (Intel Xeon).", "r²SCAN+U single point, 14 runs (18 atoms, spin-polarised): from 47 s (24 k-points, light settings) to 5.7 min (36 k-points) on 4 vCPUs, summing to 25 min.", "r²SCAN+U single point, 16 runs (spin-polarised): from 34 s (36 atoms, 12 k-points, light settings) to 17 min (36 atoms, 72 k-points) on 16 vCPUs (Intel Xeon), summing to 42 min.", "r²SCAN+U search for the lowest filling of the orbitals, 3 runs (18 atoms, 12 k-points, spin-polarised, light settings): 87 s to 7.1 min each on 4 vCPUs, summing to 12 min.", "r²SCAN+U relaxation, 4 runs (spin-polarised): from 4.6 min (18 atoms, 36 k-points, 6 steps) to 17 min (18 atoms, 72 k-points, 11 steps) on 16 vCPUs, summing to 35 min.", "r²SCAN+U single point with band energies, 3 runs (18 atoms, spin-polarised): from 54 s (24 k-points, bands at 13 k-points) to 2.7 min (144 k-points, bands at 5 k-points) on 16 vCPUs, summing to 6.0 min.", "r²SCAN+U+SOC single point with band energies, 2 runs (18 atoms, 24 k-points): 7.9 min (bands at 13 k-points) and 23 min (with a search for the band edges over many further k-points) on 16 vCPUs (Intel Xeon).", "Together these used 33 vCPU-hours."]}}